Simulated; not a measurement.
{"formula": "Cs4ZnP2", "space_group": "R-3m", "property": "orbital make-up of the electronic states", "method": {"name": "r²SCAN+rVV10, with Löwdin's projections of the states", "program": "our DFT code", "known_error": "In our tests on 61 crystals, our DFT code and VASP agreed within 0.05 eV on a centre and 1 point on a share nine times in ten, but another choice of orbitals often changes a share by 10 to 60% of itself, and typically moves a centre by 0.1 eV, or by 0.3 for an early metal's d and 0.7 for a metal's p."}, "notes": ["Our DFT code projects the states on free atoms' orbitals, made orthogonal by Löwdin's method, and our own script averages over energy, so counts and shares are approximate.", "A shell's centre is the mean energy of the middle 80% of its filled states, over all its element's atoms, and its marks are the means around their 10% and 90% points. Its count includes its share of the bonds, so a formally empty shell has one too.", "In our tests against measurement (in arXiv:1505.05245 and arXiv:2007.11150), r²SCAN put the d states of Zn and Cd 1.6 to 3.2 eV too high.", "Energies are from the valence-band top, and states are counted down to −17 eV. A shell may have gaps between its marks, so its centre is a mean and needn't be a level. Weight in a distant band can pull a mark far out, and the centre too.", "The shares of the highest filled and the lowest empty state are means over any states that are degenerate with them. Those within 0.3 eV can differ, since a flatter band nearby can outweigh that state.", "The empty d shell of Cs isn't projected on, so the other atoms' shares take in part of that weight.", "These states are calculated without spin–orbit coupling, which would split Cs 5p.", "The remaining notes are on the crystal's structure and ground state.", "The gap in r²SCAN+rVV10 is typically 20 to 30% too narrow, by our tests."], "caution": "Some of these results are doubtful; see the notes after them.", "structure": {"cell": {"a": 6.1, "c": 27.211}, "sites": [["Cs", "6c", 0, 0, 0.209], ["Cs", "6c", 0, 0, 0.375], ["Zn", "3a", 0, 0, 0], ["P", "6c", 0, 0, 0.0805]], "relaxed_in": "r²SCAN+rVV10", "starting_structure": "a calculated one, made by putting other elements into a structure from the Materials Project or the Crystallography Open Database and relaxing it with the learned potential PET-OMat"}, "values": {"filled_shells": {"Cs 5p": {"electrons_per_atom": 6.0, "centre_eV": -9.54, "lower_mark_eV": -10.1, "upper_mark_eV": -9.1}, "Zn 3d": {"electrons_per_atom": 9.9, "centre_eV": -6.71, "lower_mark_eV": -7.1, "upper_mark_eV": -6.4}, "P 3p": {"electrons_per_atom": 4.7, "centre_eV": -0.87, "lower_mark_eV": -2.8, "upper_mark_eV": -0.2}}, "shares_within_0.3_eV_of_the_valence_band_top_percent": {"P 3p": 87, "Zn 3d": 1, "the rest": 12}, "shares_within_0.3_eV_of_the_conduction_band_bottom_percent": {"P 3p": 4, "Zn 3d": 1, "the rest": 96}, "shares_of_the_highest_filled_state_percent": {"P 3p": 92, "Zn 3d": 1, "the rest": 7}, "shares_of_the_lowest_empty_state_percent": {"Zn 3d": 1, "P 3p": 1, "the rest": 99}}, "ground_state": {"method": "r²SCAN+rVV10", "program": "our DFT code", "energy_above_hull_meV_per_atom": 0, "magnetic_order": "none"}, "notes_on_the_results": {"notes": ["The highest energy at which Cs 5p holds most of the states is −8.96 eV, with no empty range between that and the next filled states.", "The rest of the states lies in shells that aren't named, such as most elements' outer s, or in no orbital, as between the atoms. At the conduction-band bottom it is so large that the named shells are a poor description. Most metals' empty p shells aren't projected on, so their neighbours' counts and shares take in part of that weight."]}, "run_times": {"this_property": ["Our DFT code, r²SCAN+rVV10 single point with density of states (7 atoms, 5×5×5 k-mesh, 11×11×11 k-mesh for the density of states): 21 s on 16 vCPUs (Intel Xeon)."]}}